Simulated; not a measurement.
{"formula": "La3Fe2Cu2Si4", "space_group": "Immm", "property": "relaxed structure and formation energy", "method": {"name": "r²SCAN", "program": "dft", "known_error": "On magnetic metals in our tests, it missed measured formation enthalpies by 0.08 eV per atom and volumes by 2% on average. Its competing phases and elements may have used any of our builds. Put on one zero, their energies agreed within 0.13 meV per atom in nine of ten, but about one magnetic run in fifty ended in another state."}, "notes": ["A learned potential took the relaxation's first steps, and DFT finished it. No distortion of lower symmetry was looked for, except any that an order of spins or orbitals brings, so the crystal may be unstable against one.", "The hull is built from a list of measured and predicted phases of these elements, in the same method. Most of those were relaxed by a learned potential and then loosely by DFT, which in a few left the potential's cell as it was.", "In our tests the cohesive energies of 22 transition metals missed by 0.4 eV per atom on average, and a compound carries its elements' errors in proportion.", "The states at the Fermi level are averaged over about 0.1 eV.", "A label such as La1 counts that element's sites, in the structure's order.", "Our list of phases has no other structure of this formula, so none was compared.", "r²SCAN puts the magnetic metals Cr, Fe and Co too low in energy beside many of their compounds, so one that has been made can seem unstable, most of all where that element is among its competing phases. In our tests, the formation energies of CoSb, Co₂P, Zr₂Co, HfCo₂, FeGe, FeSi and Cr₃Si lay about 0.1 to 0.2 eV per atom above measured ones, but those of Pt's alloys with Cr or Fe (CrPt₃, FePt, FePt₃ and Fe₃Pt) lay about as far below.", "r²SCAN can give a metal moments that are too large, or that the real one lacks, and can choose the wrong order."], "caution": "Some of these results are doubtful; see the notes after them.", "values": {"formation_energy_eV_per_atom": -0.584, "energy_above_hull_meV_per_atom": 49, "cohesive_energy_eV_per_atom": 4.91, "band_gap_eV": 0.0, "states_at_fermi_level_per_eV_per_atom": 0.49, "unenhanced_sommerfeld_coefficient_mJ_per_K2_per_mol_of_atoms": 1.16, "density_g_per_cm3": 5.97, "volume_Å3_per_atom": 19.41, "magnetic_order": "antiferromagnetic", "kind_of_order_is_decided_in_this_method": true, "net_moment_μB_per_formula_unit": 0.0, "dimensions_of_bonding": 3, "is_polar": false, "nearest_neighbours_Å": {"Cu–Si": 2.37, "Fe–Si": 2.43, "La–Fe": 3.15, "La–Cu": 3.16}, "neighbours": {"La1": "4 Cu at 3.16 Å and 8 Si at 3.22 Å", "La2": "4 Fe (2 at 3.15 and 2 at 3.23 Å), 6 Si (2 at 3.20 and 4 at 3.21 Å) and 4 Cu at 3.24 Å [1 more Si at 3.62 Å]", "Fe": "4 Si (2 at 2.43 and 2 at 2.44 Å), 4 Fe at 2.98 Å and 4 La (2 at 3.15 and 2 at 3.23 Å)", "Cu": "3 Si (2 at 2.37 and 1 at 2.44 Å) and 6 La (2 at 3.16 and 4 at 3.24 Å)", "Si1": "2 Cu at 2.37 Å, 1 Si at 2.43 Å and 6 La (2 at 3.20 and 4 at 3.22 Å)", "Si2": "4 Fe (2 at 2.43 and 2 at 2.44 Å), 1 Cu at 2.44 Å and 4 La at 3.21 Å [1 more La at 3.62 Å]"}, "lowest_mixture_of_other_formulas": [{"formula": "La3Cu2Si4", "space_group": "C2/m", "share_of_atoms": 0.818, "formation_energy_eV_per_atom": -0.773, "structure_is_from": "Alexandria"}, {"formula": "Fe", "share_of_atoms": 0.182}], "energy_above_that_mixture_meV_per_atom": 49}, "structure": {"cell": {"a": 4.172, "b": 4.264, "c": 24.002}, "sites": [["La", "2a", 0, 0, 0], ["La", "4j", 0.5, 0, 0.1501], ["Fe", "4i", 0, 0, 0.2486], ["Cu", "4j", 0.5, 0, 0.4026], ["Si", "4i", 0, 0, 0.4494], ["Si", "4j", 0.5, 0, 0.3008]], "relaxed_in": "r²SCAN", "before_relaxation": {"source": "a calculated one from the Open Quantum Materials Database", "space_group": "Immm", "cell": {"a": 4.137, "b": 4.181, "c": 23.801}, "sites": [["La", "2a", 0, 0, 0], ["La", "4j", 0.5, 0, 0.1532], ["Fe", "4i", 0, 0, 0.249], ["Cu", "4j", 0.5, 0, 0.3999], ["Si", "4i", 0, 0, 0.4492], ["Si", "4j", 0.5, 0, 0.2947]]}}, "notes_on_the_results": {"notes": ["The formation energy is relative to double hcp La, ferromagnetic bcc Fe, fcc Cu and diamond Si.", "In its magnetic order, a distortion strains the crystal by up to 0.6%, which is averaged out in the structure that is given."]}, "run_times": {"relaxation_and_ground_state": ["The learned potential PET-OMat, first guess at the structure, which DFT may not use (11 atoms): 9 s on 4 vCPUs (AMD EPYC).", "r²SCAN single point, 4 runs (11 atoms): from 18 s (200 k-points, light settings) to 46 s (200 k-points, spin-polarised, light settings) on 4 vCPUs (AMD EPYC), summing to 1.9 min.", "r²SCAN single point, 11 runs (spin-polarised): from 20 s (22 atoms, 100 k-points, light settings) to 63 s (22 atoms, 192 k-points) on 16 vCPUs (AMD EPYC), summing to 5.0 min.", "r²SCAN relaxation, 3 runs: from 17 s (11 atoms, 200 k-points, 7 steps) to 86 s (22 atoms, 100 k-points, spin-polarised, 6 steps) on 16 vCPUs (AMD EPYC), summing to 2.4 min.", "r²SCAN single point with band energies (22 atoms, 192 k-points, bands at 164 k-points, spin-polarised): 2.7 min on 16 vCPUs (AMD EPYC).", "Together these used 2.9 vCPU-hours."]}}